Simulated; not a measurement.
{"formula": "Na6TlF12", "space_group": "R-3", "property": "relaxed structure and formation energy", "method": {"name": "r²SCAN", "program": "dft", "known_error": "On oxides and halides in our tests, it missed measured formation enthalpies by 0.07 eV per atom and volumes by 1% on average. Its competing phases and elements may have used any of our builds. Put on one zero, their energies agreed within 0.13 meV per atom in nine of ten, but about one magnetic run in fifty ended in another state."}, "notes": ["A learned potential took the relaxation's first steps, and DFT finished it. No distortion of lower symmetry was looked for, except any that an order of spins or orbitals brings, so the crystal may be unstable against one.", "The values with spin–orbit coupling rest on a further run, with no atom moved and the spins started along c. All the others leave it out.", "The hull is built from a list of measured and predicted phases of these elements, in the same method. Most of those were relaxed by a learned potential and then loosely by DFT, which in a few left the potential's cell as it was.", "Without spin–orbit coupling, which lowers free atoms of Tl, Pb, Bi and Po, the cohesive energy is too high.", "A label such as F1 counts that element's sites, in the structure's order.", "The formation energy is relative to bcc Na, hcp Tl and F₂ molecules.", "Our list of phases has no other structure of this formula, so none was compared.", "Where the moments lie on non-metals, the gap in r²SCAN can be far narrower than a hybrid functional's.", "r²SCAN can choose the wrong magnetic order, or give one to a crystal that really has none."], "structure": {"cell": {"a": 10.139, "c": 9.113}, "sites": [["Na", "18f", 0.0582, 0.4733, 0.3205], ["Tl", "3a", 0, 0, 0], ["F", "18f", 0.0408, 0.2057, 0.8889], ["F", "18f", 0.0823, 0.2466, 0.3871]], "relaxed_in": "r²SCAN", "before_relaxation": {"source": "a calculated one from the Alexandria database", "space_group": "R-3", "cell": {"a": 10.309, "c": 9.354}, "sites": [["Na", "18f", 0.0589, 0.4747, 0.3222], ["Tl", "3a", 0, 0, 0], ["F", "18f", 0.0408, 0.205, 0.8896], ["F", "18f", 0.0838, 0.2461, 0.389]]}}, "values": {"formation_energy_eV_per_atom": -2.282, "energy_above_hull_meV_per_atom": 35, "cohesive_energy_eV_per_atom": 3.29, "band_gap_eV": 1.1, "gap_is_direct": true, "least_direct_gap_eV": 1.1, "density_g_per_cm3": 3.5, "volume_Å3_per_atom": 14.23, "magnetic_order": "ferromagnetic", "kind_of_order_is_decided_in_this_method": true, "net_moment_μB_per_formula_unit": 3.0, "formation_energy_with_spin_orbit_eV_per_atom": -2.275, "band_gap_with_spin_orbit_eV": 1.04, "dimensions_of_bonding": 3, "is_polar": false, "nearest_neighbours_Å": {"F–F": 1.99, "Tl–F": 2.16, "Na–F": 2.23}, "neighbours": {"Na": "7 F at 2.23 to 2.50 Å", "Tl": "6 F at 2.16 Å [TlF₆ octahedron, angles 80 to 100°]", "F1": "1 Tl at 2.16 Å and 3 Na (1 at 2.23, 1 at 2.29 and 1 at 2.32 Å)", "F2": "1 F at 1.99 Å and 4 Na at 2.30 to 2.50 Å"}, "shortest_distances_of_other_pairs_Å": {"Na–Tl": 3.49, "Na–Na": 3.49}, "lowest_mixture_of_other_formulas": [{"formula": "NaF", "space_group": "Fm-3m", "share_of_atoms": 0.421, "formation_energy_eV_per_atom": -2.951, "structure_is_from": "the Materials Project"}, {"formula": "Na2TlF5", "space_group": "Pnma", "share_of_atoms": 0.421, "formation_energy_eV_per_atom": -2.532, "structure_is_by_analogy": true}, {"formula": "F2", "space_group": "C2/c", "share_of_atoms": 0.158, "formation_energy_eV_per_atom": -0.048, "structure_is_from": "the Materials Project"}], "energy_above_that_mixture_meV_per_atom": 35}, "notes_on_the_results": {"notes": ["Through its 7 F, Na shares edges with 8 Na and 1 Tl, and corners with 2 Na and 1 Tl. Through its 6 F, Tl shares edges with 6 Na, and corners with 6 Na.", "The band gap is direct, at the zone-boundary point k = (0, 1, 0.5). Both edges of the gap belong to the minority spin. Here k is in the reciprocal axes of the conventional cell."]}, "run_times": {"relaxation_and_ground_state": ["The learned potential PET-MAD, first guess at the structure, which DFT may not use (19 atoms): 24 s on 4 vCPUs (Intel Xeon).", "r²SCAN single point, 4 runs (19 atoms): from 9 s (54 k-points, light settings) to 16 s (54 k-points, spin-polarised) on 4 vCPUs (Intel Xeon), summing to 51 s.", "r²SCAN single point, 11 runs (spin-polarised): from 7 s (38 atoms, 3×3×3 k-mesh, light settings) to 53 s (38 atoms, 80 k-points) on 16 vCPUs (Intel Xeon), summing to 3.5 min.", "r²SCAN relaxation (19 atoms, 100 k-points, spin-polarised, 7 steps): 16 s on 16 vCPUs (Intel Xeon).", "r²SCAN single point (19 atoms, 54 k-points, spin-polarised, light settings): 2.9 min on 4 vCPUs (Intel Xeon).", "r²SCAN single point, 5 runs (19 atoms, 54 k-points, spin-polarised, light settings): 21 to 36 s each on 16 vCPUs (Intel Xeon), summing to 2.4 min.", "r²SCAN single point with band energies, 3 runs (19 atoms, 160 k-points, spin-polarised): from 11 s (bands at 7 k-points) to 13 s (bands at 25 k-points) on 16 vCPUs (Intel Xeon), summing to 36 s.", "r²SCAN single point with band energies (19 atoms, 3×3×3 k-mesh, bands at 13 k-points, spin-polarised): 17 s on 4 vCPUs (Intel Xeon).", "r²SCAN+SOC single point with band energies (19 atoms, 3×3×3 k-mesh, bands at 13 k-points): 13 s on 16 vCPUs (Intel Xeon).", "Together these used 2.2 vCPU-hours."]}}